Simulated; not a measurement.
{"formula": "Sc2InN", "space_group": "P6_3/mmc", "property": "relaxed structure and formation energy", "method": {"name": "r²SCAN", "program": "dft", "known_error": "On compounds other than oxides and halides in our tests, it missed measured formation enthalpies by 0.06 eV per atom and volumes by 1.6% on average. Its competing phases and elements may have used any of our builds. Put on one zero, their energies agreed within 0.13 meV per atom in nine of ten, but about one magnetic run in fifty ended in another state."}, "notes": ["A learned potential took the relaxation's first steps, and DFT finished it. No distortion of lower symmetry was looked for, except any that an order of spins or orbitals brings, so the crystal may be unstable against one.", "The hull is built from a list of measured and predicted phases of these elements, in the same method. Most of those were relaxed by a learned potential and then loosely by DFT, which in a few left the potential's cell as it was.", "In our tests the cohesive energies of 22 transition metals missed by 0.4 eV per atom on average, and a compound carries its elements' errors in proportion.", "The states at the Fermi level are averaged over about 0.1 eV.", "The formation energy is relative to hcp Sc (ferromagnetic in r²SCAN, unlike the real metal; the moments lower that metal by about 40 meV per Sc atom), tetragonal In and N₂ molecules.", "Our list of phases has no other structure of this formula, so none was compared."], "values": {"formation_energy_eV_per_atom": -1.333, "energy_above_hull_meV_per_atom": 40, "cohesive_energy_eV_per_atom": 5.14, "band_gap_eV": 0.0, "states_at_fermi_level_per_eV_per_atom": 0.54, "unenhanced_sommerfeld_coefficient_mJ_per_K2_per_mol_of_atoms": 1.28, "density_g_per_cm3": 5.3, "volume_Å3_per_atom": 17.14, "magnetic_order": "none", "dimensions_of_bonding": 3, "is_polar": false, "nearest_neighbours_Å": {"Sc–N": 2.23, "Sc–In": 3.14}, "neighbours": {"Sc": "3 N at 2.23 Å, 9 Sc (3 at 3.05 and 6 at 3.27 Å) and 3 In at 3.14 Å", "In": "6 Sc at 3.14 Å and 6 In at 3.27 Å [anticuboctahedron]", "N": "6 Sc at 2.23 Å [NSc₆ octahedron, angles 86 to 94°]"}, "lowest_mixture_of_other_formulas": [{"formula": "Sc3InN", "space_group": "Pm-3m", "share_of_atoms": 0.417, "formation_energy_eV_per_atom": -1.271, "structure_is_from": "the Materials Project"}, {"formula": "ScN", "space_group": "Fm-3m", "share_of_atoms": 0.333, "formation_energy_eV_per_atom": -2.18, "structure_is_from": "the Materials Project"}, {"formula": "ScIn2", "space_group": "Cmmm", "share_of_atoms": 0.25, "formation_energy_eV_per_atom": -0.467, "structure_is_from": "the Materials Project"}], "energy_above_that_mixture_meV_per_atom": 40}, "structure": {"cell": {"a": 3.267, "c": 14.837}, "sites": [["Sc", "4f", "1/3", "2/3", 0.5808], ["In", "2c", "1/3", "2/3", 0.25], ["N", "2a", 0, 0, 0]], "relaxed_in": "r²SCAN", "before_relaxation": {"source": "a calculated one, made by putting other elements into a structure from the Materials Project or the Crystallography Open Database and relaxing it with the learned potential PET-OMat", "space_group": "P6_3/mmc", "cell": {"a": 3.281, "c": 14.952}, "sites": [["Sc", "4f", "1/3", "2/3", 0.5802], ["In", "2c", "1/3", "2/3", 0.25], ["N", "2a", 0, 0, 0]]}}, "notes_on_the_results": {"notes": ["Through its 3 N, Sc shares edges with 3 Sc, and corners with 9 Sc (Sc–N–Sc 94 to 180°). That count leaves out In.", "No lower state came from starting with parallel or opposed spins."]}, "run_times": {"relaxation_and_ground_state": ["r²SCAN single point, 12 runs: from 4 s (8 atoms, 363 k-points, light settings) to 40 s (16 atoms, 216 k-points, spin-polarised, light settings) on 4 vCPUs, summing to 2.5 min.", "r²SCAN relaxation (8 atoms, 432 k-points, 5 steps): 8 s on 4 vCPUs (AMD EPYC).", "r²SCAN single point with band energies (8 atoms, 432 k-points, bands at 150 k-points): 21 s on 4 vCPUs (AMD EPYC).", "Together these used 12 vCPU-minutes."]}}